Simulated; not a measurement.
{"material": "amorphous Ca₀.₈Sc₀.₂O₁.₁ on GaN", "family": "amorphous insulators on GaN and silicon carbide", "design": {"channel": "GaN", "host": "Ca", "guest": "Sc", "share": 0.2, "nitrogen": 0}, "what": "one periodic stack of amorphous Ca₀.₈Sc₀.₂O₁.₁ and GaN(0001), with two interfaces", "formula": "Ca48Ga120Sc12H18N120O75", "method": "Quenched from the melt with the learned potential PET-MAD, and partly relaxed in r²SCAN with the channel's inner planes held. The barriers use this stack's line-up, HSE06 edges for the channel, and dielectric-dependent PBE0 edges for the vibrating glass. The channel is two mirrored halves, whose backs are capped with hydrogen and face each other across a gap.", "check_against_measurements": {"summary": "Barriers for holes were compared with 18 photoemission values from three groups, mostly of simple oxides on GaN. A change of insulator within one group's values was 0.63 eV off, against 1.03 eV for predicting no change, but among the metal oxides alone it was hardly better than predicting no change. Barriers for electrons failed the same check (1.6 eV off, no better than no change), and oxynitrides, the interface's own dipole and the other properties are unchecked.", "properties": {"barrier for holes": {"bar": "missed, with an error in a change of 0.63 eV, where 0.5 was allowed and predicting no change gives 1.03", "least_change_taken_as_resolved": "0.65 eV"}}, "failed": {"barrier for electrons": "an error in a change of 1.63 eV, against a bar of 0.50 and 1.60 for predicting no change"}}, "known_limit": "Against 12 measured cases on GaN and SiC, ten of this method's conduction edges were within about 0.8 eV, as often high as low. MgO's was about 3 eV too low, and that of an oxide of Al and Ti 1.5 eV too high. So a change in the barrier for electrons between insulators was no better than predicting none.", "caveats": ["By our own rule, a cell is partly crystallised if its cations' strongest Bragg peak is over half a perfect crystal's. Glassy ones have 0.15 to 0.4 of it, and some lie between.", "The hybrid's gaps of these glasses can miss those of real films by about 2 eV either way. Silica's is 9.9 eV against a measured 8.9 (Afanas'ev and Stesmans, 2000), and MgO's barriers on GaN are 2.3 eV for holes and 0.1 for electrons, against a measured 1.2 and 2.8 (Supardan and colleagues, 2019)."], "quench_ps": 13.8, "partly_crystallised": false, "strongest_bragg_peak_of_the_cations": 0.437, "barriers_ev": {"electrons": 1.853, "holes": 0.096}, "r2scan_gap_at_one_k_point_ev": 1.02, "largest_force_left_ev_angstrom": 0.149, "structure_from_learned_potential": {"lattice_angstrom": [[9.567, 5.524, 0.0], [-9.567, 5.524, 0.0], [0.0, 0.0, 52.946]], "sites_fractional": [["Ga", 1.0, 0.4977, 0.5234], ["Ga", 0.1737, 0.8428, 0.5319], ["Ga", 0.9842, 0.9871, 0.5316], ["Ga", 0.1773, 0.323, 0.5324], ["Ga", 0.3192, 0.6553, 0.5316], ["Ga", 0.3337, 0.1662, 0.5221], ["Ga", 0.5072, 0.5094, 0.5329], ["Ga", 0.6679, 0.8329, 0.5224], ["Ga", 0.511, 0.9905, 0.5322], ["Ga", 0.6525, 0.3228, 0.5322], ["Ga", 0.8431, 0.6575, 0.5327], ["Ga", 0.8404, 0.174, 0.5328], ["N", 0.1636, 0.6716, 0.5173], ["N", 0.3461, 0.0019, 0.518], ["N", 0.1572, 0.1514, 0.5172], ["N", 0.3352, 0.4969, 0.5192], ["N", 0.4915, 0.8188, 0.5172], ["N", 0.4981, 0.34, 0.5174], ["N", 0.6784, 0.6677, 0.5184], ["N", 0.831, 0.0059, 0.5169], ["N", 0.6685, 0.1646, 0.5192], ["N", 0.8251, 0.486, 0.5176], ["N", 0.001, 0.8295, 0.5188], ["N", 0.0122, 0.3342, 0.5185], ["Ga", 0.168, 0.669, 0.4803], ["Ga", 0.3349, 0.9978, 0.4805], ["Ga", 0.1632, 0.165, 0.4802], ["Ga", 0.3338, 0.4996, 0.482], ["Ga", 0.4969, 0.8317, 0.4802], ["Ga", 0.5023, 0.3367, 0.4803], ["Ga", 0.6681, 0.6644, 0.4808], ["Ga", 0.8352, 0.0031, 0.4801], ["Ga", 0.6672, 0.1665, 0.4821], ["Ga", 0.8306, 0.4984, 0.4805], ["Ga", 0.0001, 0.8327, 0.4819], ["Ga", 0.0015, 0.3313, 0.4809], ["N", 0.0, 0.5, 0.4688], ["N", 0.1667, 0.8333, 0.4688], ["N", 0.0, 0.0, 0.4688], ["N", 0.1667, 0.3333, 0.4688], ["N", 0.3333, 0.6667, 0.4688], ["N", 0.3333, 0.1667, 0.4688], ["N", 0.5, 0.5, 0.4688], ["N", 0.6667, 0.8333, 0.4688], ["N", 0.5, 0.0, 0.4688], ["N", 0.6667, 0.3333, 0.4688], ["N", 0.8333, 0.6667, 0.4688], ["N", 0.8333, 0.1667, 0.4688], ["Ga", 0.0, 0.5, 0.4318], ["Ga", 0.1667, 0.8333, 0.4318], ["Ga", 0.0, 0.0, 0.4318], ["Ga", 0.1667, 0.3333, 0.4318], ["Ga", 0.3333, 0.6667, 0.4318], ["Ga", 0.3333, 0.1667, 0.4318], ["Ga", 0.5, 0.5, 0.4318], ["Ga", 0.6667, 0.8333, 0.4318], ["Ga", 0.5, 0.0, 0.4318], ["Ga", 0.6667, 0.3333, 0.4318], ["Ga", 0.8333, 0.6667, 0.4318], ["Ga", 0.8333, 0.1667, 0.4318], ["N", 0.1667, 0.6667, 0.4197], ["N", 0.3333, 1.0, 0.4197], ["N", 0.1667, 0.1667, 0.4197], ["N", 0.3333, 0.5, 0.4197], ["N", 0.5, 0.8333, 0.4197], ["N", 0.5, 0.3333, 0.4197], ["N", 0.6667, 0.6667, 0.4197], ["N", 0.8333, 1.0, 0.4197], ["N", 0.6667, 0.1667, 0.4197], ["N", 0.8333, 0.5, 0.4197], ["N", 0.0, 0.8333, 0.4197], ["N", 1.0, 0.3333, 0.4197], ["Ga", 0.1667, 0.6667, 0.3828], ["Ga", 0.3333, 1.0, 0.3828], ["Ga", 0.1667, 0.1667, 0.3828], ["Ga", 0.3333, 0.5, 0.3828], ["Ga", 0.5, 0.8333, 0.3828], ["Ga", 0.5, 0.3333, 0.3828], ["Ga", 0.6667, 0.6667, 0.3828], ["Ga", 0.8333, 1.0, 0.3828], ["Ga", 0.6667, 0.1667, 0.3828], ["Ga", 0.8333, 0.5, 0.3828], ["Ga", 0.0, 0.8333, 0.3828], ["Ga", 1.0, 0.3333, 0.3828], ["N", 0.0, 0.5, 0.3707], ["N", 0.1667, 0.8333, 0.3707], ["N", 0.0, 0.0, 0.3707], ["N", 0.1667, 0.3333, 0.3707], ["N", 0.3333, 0.6667, 0.3707], ["N", 0.3333, 0.1667, 0.3707], ["N", 0.5, 0.5, 0.3707], ["N", 0.6667, 0.8333, 0.3707], ["N", 0.5, 0.0, 0.3707], ["N", 0.6667, 0.3333, 0.3707], ["N", 0.8333, 0.6667, 0.3707], ["N", 0.8333, 0.1667, 0.3707], ["Ga", 0.0, 0.5, 0.3337], ["Ga", 0.1667, 0.8333, 0.3337], ["Ga", 0.0, 0.0, 0.3337], ["Ga", 0.1667, 0.3333, 0.3337], ["Ga", 0.3333, 0.6667, 0.3337], ["Ga", 0.3333, 0.1667, 0.3337], ["Ga", 0.5, 0.5, 0.3337], ["Ga", 0.6667, 0.8333, 0.3337], ["Ga", 0.5, 0.0, 0.3337], ["Ga", 0.6667, 0.3333, 0.3337], ["Ga", 0.8333, 0.6667, 0.3337], ["Ga", 0.8333, 0.1667, 0.3337], ["N", 0.1667, 0.6667, 0.3216], ["N", 0.3333, 1.0, 0.3216], ["N", 0.1667, 0.1667, 0.3216], ["N", 0.3333, 0.5, 0.3216], ["N", 0.5, 0.8333, 0.3216], ["N", 0.5, 0.3333, 0.3216], ["N", 0.6667, 0.6667, 0.3216], ["N", 0.8333, 1.0, 0.3216], ["N", 0.6667, 0.1667, 0.3216], ["N", 0.8333, 0.5, 0.3216], ["N", 0.0, 0.8333, 0.3216], ["N", 1.0, 0.3333, 0.3216], ["H", 0.3333, 1.0, 0.3024], ["H", 0.1667, 0.1667, 0.3024], ["H", 0.3333, 0.5, 0.3024], ["H", 0.5, 0.8333, 0.3024], ["H", 0.6667, 0.6667, 0.3024], ["H", 0.6667, 0.1667, 0.3024], ["H", 0.8333, 0.5, 0.3024], ["H", 0.0, 0.8333, 0.3024], ["H", 1.0, 0.3333, 0.3024], ["Ga", 0.9995, 0.4989, 0.0079], ["Ga", 0.1718, 0.8368, 0.998], ["Ga", 0.9903, 0.9938, 0.9977], ["Ga", 0.1807, 0.3353, 0.9986], ["Ga", 0.3256, 0.6597, 0.9989], ["Ga", 0.3324, 0.1648, 0.0076], ["Ga", 0.5054, 0.5137, 0.9986], ["Ga", 0.6668, 0.8354, 0.0077], ["Ga", 0.5111, 0.9993, 0.9981], ["Ga", 0.6563, 0.3261, 0.9977], ["Ga", 0.8438, 0.6667, 0.9981], ["Ga", 0.8423, 0.1802, 0.9972], ["N", 0.1657, 0.6698, 0.0128], ["N", 0.3426, 0.0011, 0.0118], ["N", 0.1602, 0.1592, 0.012], ["N", 0.3373, 0.5029, 0.0127], ["N", 0.4936, 0.8261, 0.0127], ["N", 0.4978, 0.3396, 0.0119], ["N", 0.6784, 0.6716, 0.0124], ["N", 0.8329, 0.0084, 0.0119], ["N", 0.6716, 0.1699, 0.0113], ["N", 0.8267, 0.492, 0.012], ["N", 0.0048, 0.8362, 0.0113], ["N", 0.0124, 0.3363, 0.0123], ["Ga", 0.1688, 0.6692, 0.0498], ["Ga", 0.3345, 0.9977, 0.0494], ["Ga", 0.1636, 0.1657, 0.0495], ["Ga", 0.3339, 0.5004, 0.0489], ["Ga", 0.497, 0.8323, 0.0497], ["Ga", 0.5021, 0.3364, 0.0494], ["Ga", 0.6681, 0.6652, 0.0496], ["Ga", 0.8358, 0.0036, 0.0494], ["Ga", 0.6677, 0.1673, 0.0481], ["Ga", 0.8301, 0.499, 0.0495], ["Ga", 0.0008, 0.8339, 0.0481], ["Ga", 0.0015, 0.3313, 0.0495], ["N", 0.0, 0.5, 0.0611], ["N", 0.1667, 0.8333, 0.0611], ["N", 0.0, 0.0, 0.0611], ["N", 0.1667, 0.3333, 0.0611], ["N", 0.3333, 0.6667, 0.0611], ["N", 0.3333, 0.1667, 0.0611], ["N", 0.5, 0.5, 0.0611], ["N", 0.6667, 0.8333, 0.0611], ["N", 0.5, 0.0, 0.0611], ["N", 0.6667, 0.3333, 0.0611], ["N", 0.8333, 0.6667, 0.0611], ["N", 0.8333, 0.1667, 0.0611], ["Ga", 0.0, 0.5, 0.0981], ["Ga", 0.1667, 0.8333, 0.0981], ["Ga", 0.0, 0.0, 0.0981], ["Ga", 0.1667, 0.3333, 0.0981], ["Ga", 0.3333, 0.6667, 0.0981], ["Ga", 0.3333, 0.1667, 0.0981], ["Ga", 0.5, 0.5, 0.0981], ["Ga", 0.6667, 0.8333, 0.0981], ["Ga", 0.5, 0.0, 0.0981], ["Ga", 0.6667, 0.3333, 0.0981], ["Ga", 0.8333, 0.6667, 0.0981], ["Ga", 0.8333, 0.1667, 0.0981], ["N", 0.1667, 0.6667, 0.1102], ["N", 0.3333, 1.0, 0.1102], ["N", 0.1667, 0.1667, 0.1102], ["N", 0.3333, 0.5, 0.1102], ["N", 0.5, 0.8333, 0.1102], ["N", 0.5, 0.3333, 0.1102], ["N", 0.6667, 0.6667, 0.1102], ["N", 0.8333, 1.0, 0.1102], ["N", 0.6667, 0.1667, 0.1102], ["N", 0.8333, 0.5, 0.1102], ["N", 0.0, 0.8333, 0.1102], ["N", 1.0, 0.3333, 0.1102], ["Ga", 0.1667, 0.6667, 0.1472], ["Ga", 0.3333, 1.0, 0.1472], ["Ga", 0.1667, 0.1667, 0.1472], ["Ga", 0.3333, 0.5, 0.1472], ["Ga", 0.5, 0.8333, 0.1472], ["Ga", 0.5, 0.3333, 0.1472], ["Ga", 0.6667, 0.6667, 0.1472], ["Ga", 0.8333, 1.0, 0.1472], ["Ga", 0.6667, 0.1667, 0.1472], ["Ga", 0.8333, 0.5, 0.1472], ["Ga", 0.0, 0.8333, 0.1472], ["Ga", 1.0, 0.3333, 0.1472], ["N", 0.0, 0.5, 0.1593], ["N", 0.1667, 0.8333, 0.1593], ["N", 0.0, 0.0, 0.1593], ["N", 0.1667, 0.3333, 0.1593], ["N", 0.3333, 0.6667, 0.1593], ["N", 0.3333, 0.1667, 0.1593], ["N", 0.5, 0.5, 0.1593], ["N", 0.6667, 0.8333, 0.1593], ["N", 0.5, 0.0, 0.1593], ["N", 0.6667, 0.3333, 0.1593], ["N", 0.8333, 0.6667, 0.1593], ["N", 0.8333, 0.1667, 0.1593], ["Ga", 0.0, 0.5, 0.1962], ["Ga", 0.1667, 0.8333, 0.1962], ["Ga", 0.0, 0.0, 0.1962], ["Ga", 0.1667, 0.3333, 0.1962], ["Ga", 0.3333, 0.6667, 0.1962], ["Ga", 0.3333, 0.1667, 0.1962], ["Ga", 0.5, 0.5, 0.1962], ["Ga", 0.6667, 0.8333, 0.1962], ["Ga", 0.5, 0.0, 0.1962], ["Ga", 0.6667, 0.3333, 0.1962], ["Ga", 0.8333, 0.6667, 0.1962], ["Ga", 0.8333, 0.1667, 0.1962], ["N", 0.1667, 0.6667, 0.2083], ["N", 0.3333, 1.0, 0.2083], ["N", 0.1667, 0.1667, 0.2083], ["N", 0.3333, 0.5, 0.2083], ["N", 0.5, 0.8333, 0.2083], ["N", 0.5, 0.3333, 0.2083], ["N", 0.6667, 0.6667, 0.2083], ["N", 0.8333, 1.0, 0.2083], ["N", 0.6667, 0.1667, 0.2083], ["N", 0.8333, 0.5, 0.2083], ["N", 0.0, 0.8333, 0.2083], ["N", 1.0, 0.3333, 0.2083], ["H", 0.3333, 1.0, 0.2276], ["H", 0.1667, 0.1667, 0.2276], ["H", 0.3333, 0.5, 0.2276], ["H", 0.5, 0.8333, 0.2276], ["H", 0.6667, 0.6667, 0.2276], ["H", 0.6667, 0.1667, 0.2276], ["H", 0.8333, 0.5, 0.2276], ["H", 0.0, 0.8333, 0.2276], ["H", 1.0, 0.3333, 0.2276], ["Ca", 0.3854, 0.2638, 0.9489], ["Ca", 0.4709, 0.0159, 0.6787], ["O", 0.6928, 0.1142, 0.8758], ["Sc", 0.6956, 0.4841, 0.7342], ["Ca", 0.3167, 0.1267, 0.5818], ["Ca", 0.0315, 0.8566, 0.9436], ["Ca", 0.6221, 0.6325, 0.776], ["Ca", 0.0105, 0.47, 0.9448], ["O", 0.07, 0.4878, 0.6629], ["Ca", 0.368, 0.8373, 0.9421], ["Ca", 0.3937, 0.6484, 0.8316], ["O", 0.2289, 0.5765, 0.8031], ["Ca", 0.4419, 0.359, 0.6721], ["Ca", 0.6655, 0.1651, 0.5845], ["Sc", 0.3409, 0.5194, 0.9415], ["O", 0.8214, 0.4074, 0.9209], ["O", 0.026, 0.161, 0.8952], ["O", 0.9125, 0.9468, 0.5636], ["O", 0.2572, 0.2889, 0.7117], ["O", 0.7839, 0.1431, 0.7989], ["O", 0.8272, 0.6593, 0.7557], ["Ca", 0.6499, 0.7971, 0.5829], ["Ca", 0.5075, 0.4141, 0.8421], ["Ca", 0.6853, 0.4963, 0.5924], ["Ca", 0.9178, 0.2973, 0.636], ["O", 0.5427, 0.5653, 0.5662], ["O", 0.7488, 0.8301, 0.6611], ["O", 0.0247, 0.8584, 0.657], ["Ca", 0.8863, 0.6055, 0.8924], ["O", 0.6296, 0.2433, 0.8328], ["Ca", 0.2504, 0.521, 0.7642], ["O", 0.9306, 0.5951, 0.6861], ["Ca", 0.0109, 0.5063, 0.5889], ["O", 0.4016, 0.0959, 0.7155], ["Sc", 0.8308, 0.4306, 0.8425], ["O", 0.55, 0.9484, 0.5641], ["O", 0.5901, 0.8955, 0.8268], ["O", 0.4453, 0.436, 0.9198], ["Ca", 0.8446, 0.7423, 0.6884], ["O", 0.7452, 0.6993, 0.9163], ["Ca", 0.8453, 0.3626, 0.6905], ["O", 0.2148, 0.0964, 0.9285], ["O", 0.0619, 0.8392, 0.7188], ["O", 0.1165, 0.0274, 0.6078], ["O", 0.4383, 0.9931, 0.9075], ["Ca", 0.5825, 0.2479, 0.6347], ["Ca", 0.0142, 0.3786, 0.8049], ["O", 0.9766, 0.518, 0.8679], ["O", 0.4144, 0.5127, 0.8672], ["Ca", 0.022, 0.1643, 0.591], ["O", 0.7641, 0.8925, 0.7654], ["Ca", 0.6827, 0.8128, 0.9459], ["O", 0.8693, 0.4825, 0.8057], ["Ca", 0.3258, 0.4933, 0.5853], ["O", 0.0896, 0.0488, 0.7563], ["Ca", 0.4177, 0.5261, 0.7153], ["O", 0.5538, 0.5916, 0.8164], ["O", 0.4767, 0.6583, 0.7501], ["Ca", 0.6908, 0.5074, 0.9413], ["O", 0.9688, 0.2443, 0.6938], ["O", 0.6221, 0.538, 0.7041], ["Sc", 0.2583, 0.014, 0.8992], ["O", 0.7356, 0.3288, 0.7291], ["O", 0.2544, 0.6234, 0.5642], ["Ca", 0.5731, 0.2286, 0.878], ["Sc", 0.9023, 0.9113, 0.6345], ["O", 0.2009, 0.8504, 0.9645], ["O", 0.7944, 0.3656, 0.6098], ["O", 0.3724, 0.1366, 0.6617], ["Ca", 0.3273, 0.1963, 0.7447], ["O", 0.0794, 0.2977, 0.7713], ["O", 0.8786, 0.6166, 0.5649], ["O", 0.9016, 0.2824, 0.8424], ["Ca", 0.7922, 0.0407, 0.6782], ["Ca", 0.2601, 0.3122, 0.8907], ["O", 0.8722, 0.2176, 0.5661], ["Sc", 0.9419, 0.8727, 0.7418], ["O", 0.5396, 0.3961, 0.7583], ["Ca", 0.2562, 0.5839, 0.6364], ["O", 0.3504, 0.1779, 0.876], ["Ca", 0.6052, 0.9396, 0.785], ["O", 0.1542, 0.4224, 0.9236], ["Ca", 0.9408, 0.3051, 0.8844], ["Ca", 0.6916, 0.1717, 0.941], ["Sc", 0.5537, 0.6232, 0.8955], ["Ca", 0.6793, 0.2773, 0.7879], ["Ca", 0.3498, 0.829, 0.5895], ["O", 0.0582, 0.8476, 0.9003], ["Sc", 0.5988, 0.9374, 0.8949], ["Ca", 0.9478, 0.0549, 0.7885], ["O", 0.783, 0.7543, 0.6098], ["O", 0.1939, 0.5225, 0.7192], ["Sc", 0.5778, 0.1263, 0.7309], ["O", 0.1391, 0.7089, 0.6191], ["O", 0.8892, 0.2488, 0.9647], ["O", 0.7003, 0.1902, 0.6634], ["O", 0.6102, 0.997, 0.7088], ["Ca", 0.1335, 0.6912, 0.7098], ["O", 0.2348, 0.3269, 0.9662], ["O", 0.222, 0.2825, 0.564], ["Ca", 0.7181, 0.7882, 0.8345], ["O", 0.352, 0.5067, 0.6697], ["Sc", 0.06, 0.6846, 0.6562], ["O", 0.5314, 0.5661, 0.9656], ["O", 0.2802, 0.6275, 0.9654], ["O", 0.8735, 0.6489, 0.9651], ["O", 0.4381, 0.0624, 0.6077], ["Ca", 0.8894, 0.9316, 0.8943], ["Ca", 0.2402, 0.9699, 0.6336], ["O", 0.1181, 0.4059, 0.6092], ["O", 0.6668, 0.8148, 0.8765], ["Ca", 0.9513, 0.7016, 0.7935], ["Sc", 0.1575, 0.4103, 0.6877], ["O", 0.9395, 0.9719, 0.9643], ["O", 0.5994, 0.2967, 0.9645], ["O", 0.5407, 0.0797, 0.7662], ["O", 0.4551, 0.6979, 0.6104], ["O", 0.209, 0.8982, 0.565], ["O", 0.2425, 0.8143, 0.6735], ["O", 0.5528, 0.9761, 0.966], ["O", 0.697, 0.474, 0.8654], ["O", 0.4764, 0.7152, 0.9203], ["Ca", 0.0361, 0.1988, 0.7324], ["Ca", 0.5825, 0.649, 0.6392], ["Sc", 0.7119, 0.1139, 0.8355], ["Ca", 0.9963, 0.8269, 0.585], ["O", 0.8636, 0.9298, 0.7131], ["Ca", 0.6493, 0.8474, 0.7295], ["Ca", 0.039, 0.1807, 0.9388], ["O", 0.5844, 0.2898, 0.5647], ["O", 0.8953, 0.0861, 0.6304], ["Ca", 0.1924, 0.014, 0.6918], ["O", 0.9079, 0.8523, 0.8116], ["O", 0.7401, 0.9997, 0.9214], ["O", 0.5548, 0.4358, 0.6327]]}, "structure_after_r2scan": {"lattice_angstrom": [[9.567, 5.524, 0.0], [-9.567, 5.524, 0.0], [0.0, 0.0, 52.946]], "sites_fractional": [["Ga", 0.0006, 0.4995, 0.5245], ["Ga", 0.1708, 0.8443, 0.5319], ["Ga", 0.9842, 0.9893, 0.5318], ["Ga", 0.1755, 0.3255, 0.5324], ["Ga", 0.3198, 0.6582, 0.5316], ["Ga", 0.3346, 0.1675, 0.5232], ["Ga", 0.5041, 0.511, 0.5331], ["Ga", 0.6692, 0.8343, 0.5237], ["Ga", 0.5092, 0.9925, 0.5321], ["Ga", 0.6527, 0.3257, 0.5322], ["Ga", 0.8409, 0.6592, 0.5327], ["Ga", 0.8374, 0.1752, 0.5327], ["N", 0.1631, 0.6734, 0.5174], ["N", 0.3445, 0.0025, 0.518], ["N", 0.1585, 0.1538, 0.5176], ["N", 0.3333, 0.4986, 0.5189], ["N", 0.4933, 0.8213, 0.5175], ["N", 0.4972, 0.3418, 0.5174], ["N", 0.6766, 0.6682, 0.5184], ["N", 0.8305, 0.0075, 0.5169], ["N", 0.6665, 0.1661, 0.5189], ["N", 0.8261, 0.4883, 0.5178], ["N", 0.9989, 0.8307, 0.5186], ["N", 0.0106, 0.3352, 0.5185], ["Ga", 0.1676, 0.6692, 0.4807], ["Ga", 0.335, 0.9983, 0.4809], ["Ga", 0.1635, 0.165, 0.4807], ["Ga", 0.3336, 0.4997, 0.4822], ["Ga", 0.4974, 0.8318, 0.4807], ["Ga", 0.5018, 0.3368, 0.4807], ["Ga", 0.6681, 0.6648, 0.4811], ["Ga", 0.8348, 0.003, 0.4805], ["Ga", 0.6668, 0.1667, 0.4822], ["Ga", 0.8308, 0.4985, 0.481], ["Ga", 0.9997, 0.8328, 0.482], ["Ga", 0.0015, 0.3318, 0.4812], ["N", 0.0, 0.5, 0.4688], ["N", 0.1667, 0.8333, 0.4688], ["N", 0.0, 0.0, 0.4688], ["N", 0.1667, 0.3333, 0.4688], ["N", 0.3333, 0.6667, 0.4688], ["N", 0.3333, 0.1667, 0.4688], ["N", 0.5, 0.5, 0.4688], ["N", 0.6667, 0.8333, 0.4688], ["N", 0.5, 0.0, 0.4688], ["N", 0.6667, 0.3333, 0.4688], ["N", 0.8333, 0.6667, 0.4688], ["N", 0.8333, 0.1667, 0.4688], ["Ga", 0.0, 0.5, 0.4318], ["Ga", 0.1667, 0.8333, 0.4318], ["Ga", 0.0, 0.0, 0.4318], ["Ga", 0.1667, 0.3333, 0.4318], ["Ga", 0.3333, 0.6667, 0.4318], ["Ga", 0.3333, 0.1667, 0.4318], ["Ga", 0.5, 0.5, 0.4318], ["Ga", 0.6667, 0.8333, 0.4318], ["Ga", 0.5, 0.0, 0.4318], ["Ga", 0.6667, 0.3333, 0.4318], ["Ga", 0.8333, 0.6667, 0.4318], ["Ga", 0.8333, 0.1667, 0.4318], ["N", 0.1667, 0.6667, 0.4197], ["N", 0.3333, 1.0, 0.4197], ["N", 0.1667, 0.1667, 0.4197], ["N", 0.3333, 0.5, 0.4197], ["N", 0.5, 0.8333, 0.4197], ["N", 0.5, 0.3333, 0.4197], ["N", 0.6667, 0.6667, 0.4197], ["N", 0.8333, 1.0, 0.4197], ["N", 0.6667, 0.1667, 0.4197], ["N", 0.8333, 0.5, 0.4197], ["N", 0.0, 0.8333, 0.4197], ["N", 1.0, 0.3333, 0.4197], ["Ga", 0.1667, 0.6667, 0.3828], ["Ga", 0.3333, 1.0, 0.3828], ["Ga", 0.1667, 0.1667, 0.3828], ["Ga", 0.3333, 0.5, 0.3828], ["Ga", 0.5, 0.8333, 0.3828], ["Ga", 0.5, 0.3333, 0.3828], ["Ga", 0.6667, 0.6667, 0.3828], ["Ga", 0.8333, 1.0, 0.3828], ["Ga", 0.6667, 0.1667, 0.3828], ["Ga", 0.8333, 0.5, 0.3828], ["Ga", 0.0, 0.8333, 0.3828], ["Ga", 1.0, 0.3333, 0.3828], ["N", 0.0, 0.5, 0.3707], ["N", 0.1667, 0.8333, 0.3707], ["N", 0.0, 0.0, 0.3707], ["N", 0.1667, 0.3333, 0.3707], ["N", 0.3333, 0.6667, 0.3707], ["N", 0.3333, 0.1667, 0.3707], ["N", 0.5, 0.5, 0.3707], ["N", 0.6667, 0.8333, 0.3707], ["N", 0.5, 0.0, 0.3707], ["N", 0.6667, 0.3333, 0.3707], ["N", 0.8333, 0.6667, 0.3707], ["N", 0.8333, 0.1667, 0.3707], ["Ga", 0.0, 0.5, 0.3337], ["Ga", 0.1667, 0.8333, 0.3337], ["Ga", 0.0, 0.0, 0.3337], ["Ga", 0.1667, 0.3333, 0.3337], ["Ga", 0.3333, 0.6667, 0.3337], ["Ga", 0.3333, 0.1667, 0.3337], ["Ga", 0.5, 0.5, 0.3337], ["Ga", 0.6667, 0.8333, 0.3337], ["Ga", 0.5, 0.0, 0.3337], ["Ga", 0.6667, 0.3333, 0.3337], ["Ga", 0.8333, 0.6667, 0.3337], ["Ga", 0.8333, 0.1667, 0.3337], ["N", 0.1667, 0.6667, 0.3216], ["N", 0.3333, 1.0, 0.3216], ["N", 0.1667, 0.1667, 0.3216], ["N", 0.3333, 0.5, 0.3216], ["N", 0.5, 0.8333, 0.3216], ["N", 0.5, 0.3333, 0.3216], ["N", 0.6667, 0.6667, 0.3216], ["N", 0.8333, 1.0, 0.3216], ["N", 0.6667, 0.1667, 0.3216], ["N", 0.8333, 0.5, 0.3216], ["N", 0.0, 0.8333, 0.3216], ["N", 1.0, 0.3333, 0.3216], ["H", 0.3333, 1.0, 0.3024], ["H", 0.1667, 0.1667, 0.3024], ["H", 0.3333, 0.5, 0.3024], ["H", 0.5, 0.8333, 0.3024], ["H", 0.6667, 0.6667, 0.3024], ["H", 0.6667, 0.1667, 0.3024], ["H", 0.8333, 0.5, 0.3024], ["H", 0.0, 0.8333, 0.3024], ["H", 1.0, 0.3333, 0.3024], ["Ga", 0.9994, 0.4992, 0.0067], ["Ga", 0.1694, 0.8372, 0.9976], ["Ga", 0.9879, 0.9937, 0.9974], ["Ga", 0.1801, 0.3351, 0.9983], ["Ga", 0.324, 0.6597, 0.9986], ["Ga", 0.3325, 0.1667, 0.0068], ["Ga", 0.5036, 0.5147, 0.9983], ["Ga", 0.6661, 0.8345, 0.0067], ["Ga", 0.5091, 0.9988, 0.9978], ["Ga", 0.654, 0.3264, 0.9975], ["Ga", 0.8421, 0.6663, 0.9978], ["Ga", 0.8407, 0.1802, 0.997], ["N", 0.1645, 0.6705, 0.0126], ["N", 0.3413, 0.002, 0.0115], ["N", 0.1593, 0.1588, 0.0119], ["N", 0.3356, 0.5029, 0.0126], ["N", 0.4934, 0.8262, 0.0124], ["N", 0.4972, 0.3412, 0.0121], ["N", 0.6774, 0.6714, 0.0125], ["N", 0.8311, 0.0084, 0.0119], ["N", 0.6698, 0.1698, 0.0111], ["N", 0.8264, 0.4918, 0.0118], ["N", 0.0028, 0.8361, 0.0113], ["N", 0.0116, 0.3364, 0.0121], ["Ga", 0.1682, 0.6691, 0.0494], ["Ga", 0.3344, 0.9981, 0.0489], ["Ga", 0.1634, 0.1655, 0.0491], ["Ga", 0.3337, 0.5004, 0.0487], ["Ga", 0.4971, 0.8322, 0.0493], ["Ga", 0.5018, 0.3366, 0.0492], ["Ga", 0.6683, 0.6654, 0.0493], ["Ga", 0.8352, 0.0034, 0.0491], ["Ga", 0.6675, 0.1673, 0.0478], ["Ga", 0.8302, 0.4989, 0.049], ["Ga", 0.0005, 0.8339, 0.0479], ["Ga", 0.0016, 0.3317, 0.0491], ["N", 0.0, 0.5, 0.0611], ["N", 0.1667, 0.8333, 0.0611], ["N", 0.0, 0.0, 0.0611], ["N", 0.1667, 0.3333, 0.0611], ["N", 0.3333, 0.6667, 0.0611], ["N", 0.3333, 0.1667, 0.0611], ["N", 0.5, 0.5, 0.0611], ["N", 0.6667, 0.8333, 0.0611], ["N", 0.5, 0.0, 0.0611], ["N", 0.6667, 0.3333, 0.0611], ["N", 0.8333, 0.6667, 0.0611], ["N", 0.8333, 0.1667, 0.0611], ["Ga", 0.0, 0.5, 0.0981], ["Ga", 0.1667, 0.8333, 0.0981], ["Ga", 0.0, 0.0, 0.0981], ["Ga", 0.1667, 0.3333, 0.0981], ["Ga", 0.3333, 0.6667, 0.0981], ["Ga", 0.3333, 0.1667, 0.0981], ["Ga", 0.5, 0.5, 0.0981], ["Ga", 0.6667, 0.8333, 0.0981], ["Ga", 0.5, 0.0, 0.0981], ["Ga", 0.6667, 0.3333, 0.0981], ["Ga", 0.8333, 0.6667, 0.0981], ["Ga", 0.8333, 0.1667, 0.0981], ["N", 0.1667, 0.6667, 0.1102], ["N", 0.3333, 1.0, 0.1102], ["N", 0.1667, 0.1667, 0.1102], ["N", 0.3333, 0.5, 0.1102], ["N", 0.5, 0.8333, 0.1102], ["N", 0.5, 0.3333, 0.1102], ["N", 0.6667, 0.6667, 0.1102], ["N", 0.8333, 1.0, 0.1102], ["N", 0.6667, 0.1667, 0.1102], ["N", 0.8333, 0.5, 0.1102], ["N", 0.0, 0.8333, 0.1102], ["N", 1.0, 0.3333, 0.1102], ["Ga", 0.1667, 0.6667, 0.1472], ["Ga", 0.3333, 1.0, 0.1472], ["Ga", 0.1667, 0.1667, 0.1472], ["Ga", 0.3333, 0.5, 0.1472], ["Ga", 0.5, 0.8333, 0.1472], ["Ga", 0.5, 0.3333, 0.1472], ["Ga", 0.6667, 0.6667, 0.1472], ["Ga", 0.8333, 1.0, 0.1472], ["Ga", 0.6667, 0.1667, 0.1472], ["Ga", 0.8333, 0.5, 0.1472], ["Ga", 0.0, 0.8333, 0.1472], ["Ga", 1.0, 0.3333, 0.1472], ["N", 0.0, 0.5, 0.1593], ["N", 0.1667, 0.8333, 0.1593], ["N", 0.0, 0.0, 0.1593], ["N", 0.1667, 0.3333, 0.1593], ["N", 0.3333, 0.6667, 0.1593], ["N", 0.3333, 0.1667, 0.1593], ["N", 0.5, 0.5, 0.1593], ["N", 0.6667, 0.8333, 0.1593], ["N", 0.5, 0.0, 0.1593], ["N", 0.6667, 0.3333, 0.1593], ["N", 0.8333, 0.6667, 0.1593], ["N", 0.8333, 0.1667, 0.1593], ["Ga", 0.0, 0.5, 0.1962], ["Ga", 0.1667, 0.8333, 0.1962], ["Ga", 0.0, 0.0, 0.1962], ["Ga", 0.1667, 0.3333, 0.1962], ["Ga", 0.3333, 0.6667, 0.1962], ["Ga", 0.3333, 0.1667, 0.1962], ["Ga", 0.5, 0.5, 0.1962], ["Ga", 0.6667, 0.8333, 0.1962], ["Ga", 0.5, 0.0, 0.1962], ["Ga", 0.6667, 0.3333, 0.1962], ["Ga", 0.8333, 0.6667, 0.1962], ["Ga", 0.8333, 0.1667, 0.1962], ["N", 0.1667, 0.6667, 0.2083], ["N", 0.3333, 1.0, 0.2083], ["N", 0.1667, 0.1667, 0.2083], ["N", 0.3333, 0.5, 0.2083], ["N", 0.5, 0.8333, 0.2083], ["N", 0.5, 0.3333, 0.2083], ["N", 0.6667, 0.6667, 0.2083], ["N", 0.8333, 1.0, 0.2083], ["N", 0.6667, 0.1667, 0.2083], ["N", 0.8333, 0.5, 0.2083], ["N", 0.0, 0.8333, 0.2083], ["N", 1.0, 0.3333, 0.2083], ["H", 0.3333, 1.0, 0.2276], ["H", 0.1667, 0.1667, 0.2276], ["H", 0.3333, 0.5, 0.2276], ["H", 0.5, 0.8333, 0.2276], ["H", 0.6667, 0.6667, 0.2276], ["H", 0.6667, 0.1667, 0.2276], ["H", 0.8333, 0.5, 0.2276], ["H", 0.0, 0.8333, 0.2276], ["H", 1.0, 0.3333, 0.2276], ["Ca", 0.375, 0.2536, 0.9466], ["Ca", 0.4492, 0.0129, 0.6791], ["O", 0.6643, 0.1091, 0.8731], ["Sc", 0.6918, 0.5093, 0.7344], ["Ca", 0.3035, 0.1329, 0.5834], ["Ca", 0.0188, 0.8536, 0.9428], ["Ca", 0.6058, 0.6501, 0.7751], ["Ca", 0.0014, 0.4672, 0.943], ["O", 0.0513, 0.4976, 0.6625], ["Ca", 0.3579, 0.8354, 0.9417], ["Ca", 0.3697, 0.6501, 0.8293], ["O", 0.1994, 0.5756, 0.8027], ["Ca", 0.3687, 0.3401, 0.6631], ["Ca", 0.6565, 0.1686, 0.5856], ["Sc", 0.3372, 0.5191, 0.9415], ["O", 0.8059, 0.4045, 0.9214], ["O", 0.0101, 0.158, 0.8941], ["O", 0.9099, 0.9504, 0.5634], ["O", 0.2297, 0.2861, 0.7034], ["O", 0.7465, 0.1496, 0.7954], ["O", 0.8194, 0.6687, 0.7583], ["Ca", 0.6351, 0.8016, 0.5846], ["Ca", 0.4964, 0.4248, 0.8407], ["Ca", 0.6706, 0.5007, 0.5927], ["Ca", 0.9062, 0.3007, 0.637], ["O", 0.5337, 0.572, 0.566], ["O", 0.7352, 0.842, 0.6612], ["O", 0.0092, 0.8638, 0.656], ["Ca", 0.8698, 0.6012, 0.892], ["O", 0.6025, 0.2496, 0.8318], ["Ca", 0.2224, 0.5308, 0.763], ["O", 0.9097, 0.6042, 0.6861], ["Ca", 0.9931, 0.5095, 0.5904], ["O", 0.3848, 0.0967, 0.7152], ["Sc", 0.8076, 0.4272, 0.8422], ["O", 0.5423, 0.953, 0.5644], ["O", 0.5604, 0.8976, 0.8228], ["O", 0.4389, 0.4355, 0.9198], ["Ca", 0.8445, 0.7675, 0.6886], ["O", 0.7344, 0.7024, 0.916], ["Ca", 0.8335, 0.3738, 0.6904], ["O", 0.1949, 0.0902, 0.9281], ["O", 0.0514, 0.8484, 0.7183], ["O", 0.1072, 0.0342, 0.6081], ["O", 0.4166, 0.9864, 0.9071], ["Ca", 0.5664, 0.2511, 0.6357], ["Ca", 0.987, 0.3795, 0.8029], ["O", 0.9508, 0.5024, 0.8684], ["O", 0.4006, 0.5137, 0.8672], ["Ca", 0.0105, 0.169, 0.5909], ["O", 0.7405, 0.8965, 0.7635], ["Ca", 0.6693, 0.819, 0.9446], ["O", 0.8466, 0.4893, 0.8062], ["Ca", 0.3163, 0.4976, 0.587], ["O", 0.0801, 0.0525, 0.7573], ["Ca", 0.4064, 0.5031, 0.7209], ["O", 0.5355, 0.5983, 0.8154], ["O", 0.4502, 0.6683, 0.7511], ["Ca", 0.6798, 0.5106, 0.9412], ["O", 0.9537, 0.256, 0.6923], ["O", 0.6374, 0.6169, 0.7116], ["Sc", 0.2392, 0.0083, 0.8985], ["O", 0.7151, 0.3423, 0.7278], ["O", 0.2542, 0.6301, 0.5639], ["Ca", 0.5506, 0.2297, 0.8765], ["Sc", 0.8851, 0.917, 0.6344], ["O", 0.194, 0.8549, 0.9641], ["O", 0.7788, 0.369, 0.6109], ["O", 0.3532, 0.1338, 0.6614], ["Ca", 0.3236, 0.1675, 0.7509], ["O", 0.0516, 0.3006, 0.7691], ["O", 0.8709, 0.6195, 0.5652], ["O", 0.8711, 0.273, 0.8396], ["Ca", 0.775, 0.05, 0.6796], ["Ca", 0.2457, 0.3149, 0.8904], ["O", 0.8627, 0.2231, 0.5657], ["Sc", 0.9319, 0.8795, 0.7419], ["O", 0.5104, 0.4134, 0.753], ["Ca", 0.2419, 0.6041, 0.6372], ["O", 0.3295, 0.1743, 0.8766], ["Ca", 0.5728, 0.9455, 0.7803], ["O", 0.151, 0.4181, 0.9242], ["Ca", 0.9089, 0.2845, 0.8814], ["Ca", 0.6844, 0.1742, 0.9409], ["Sc", 0.5417, 0.6239, 0.8946], ["Ca", 0.6568, 0.2907, 0.7871], ["Ca", 0.3392, 0.8354, 0.589], ["O", 0.0405, 0.8431, 0.8992], ["Sc", 0.5805, 0.9385, 0.8936], ["Ca", 0.9206, 0.0597, 0.7866], ["O", 0.7694, 0.756, 0.6102], ["O", 0.1793, 0.5289, 0.719], ["Sc", 0.5648, 0.1381, 0.7296], ["O", 0.1112, 0.7122, 0.6173], ["O", 0.8834, 0.2493, 0.9645], ["O", 0.6826, 0.1934, 0.6643], ["O", 0.5937, 0.9987, 0.7102], ["Ca", 0.1239, 0.701, 0.7081], ["O", 0.2369, 0.3247, 0.9663], ["O", 0.2152, 0.2888, 0.5645], ["Ca", 0.6932, 0.8001, 0.833], ["O", 0.3366, 0.5224, 0.6668], ["Sc", 0.035, 0.6842, 0.6553], ["O", 0.5305, 0.5786, 0.966], ["O", 0.2725, 0.6264, 0.9655], ["O", 0.8689, 0.6454, 0.9649], ["O", 0.4266, 0.0655, 0.608], ["Ca", 0.8743, 0.928, 0.8927], ["Ca", 0.2231, 0.9654, 0.6343], ["O", 0.1071, 0.4137, 0.6097], ["O", 0.6477, 0.8157, 0.8756], ["Ca", 0.9316, 0.7123, 0.7958], ["Sc", 0.1484, 0.4216, 0.6875], ["O", 0.931, 0.971, 0.9644], ["O", 0.5891, 0.2953, 0.9648], ["O", 0.4973, 0.1025, 0.7649], ["O", 0.4428, 0.7068, 0.6109], ["O", 0.2009, 0.9053, 0.5646], ["O", 0.2278, 0.8083, 0.6701], ["O", 0.546, 0.9735, 0.9655], ["O", 0.6791, 0.4767, 0.8656], ["O", 0.4632, 0.7126, 0.9202], ["Ca", 0.0219, 0.1989, 0.7299], ["Ca", 0.5634, 0.6542, 0.6408], ["Sc", 0.6778, 0.1126, 0.8321], ["Ca", 0.9885, 0.8278, 0.5866], ["O", 0.8697, 0.9579, 0.7135], ["Ca", 0.6321, 0.8314, 0.7258], ["Ca", 0.0335, 0.1794, 0.9378], ["O", 0.5821, 0.2951, 0.5643], ["O", 0.8765, 0.0899, 0.6274], ["Ca", 0.1815, 0.0424, 0.6939], ["O", 0.8836, 0.8656, 0.8113], ["O", 0.724, 0.0047, 0.9199], ["O", 0.5199, 0.4318, 0.6295]]}, "definitions": "The barrier for holes is the channel's valence edge less the insulator's, and that for electrons is the insulator's conduction edge less the channel's. By our own rule, the glass's valence edge passes over one filled level for every 20 anions, which in oxides usually puts it 0.2 to 0.7 eV under the highest, and with nitrogen can put it further. Its conduction edge passes over up to as many empty levels that are spread over fewer than ten atoms.", "run_times": ["r²SCAN and HSE06 on the channel's crystal (4 atoms): 11 s on 16 vCPUs (Intel Xeon).", "melt, quench and vibrations of the glass with PET-MAD, 6 runs (105 atoms): 1,685 to 2,593 s each on 4 vCPUs (AMD EPYC).", "r²SCAN relaxation of the glass in the DFT code, 6 runs (105 atoms): 153 to 380 s each on 16 vCPUs (AMD EPYC, Intel Xeon).", "levels of the glass in the DFT code, once with HSE06 and twice with dielectric-dependent PBE0, 6 runs (105 atoms): 327 to 569 s each on 16 vCPUs (AMD EPYC, Intel Xeon).", "melt and quench of the insulator on the channel with PET-MAD, 10 runs (303 atoms): 678 to 3,423 s each on 16 vCPUs (AMD EPYC, Intel Xeon).", "r²SCAN relaxation of the stack in the DFT code, 10 runs (393 atoms): 610 to 967 s each on 16 vCPUs (AMD EPYC, Intel Xeon)."]}